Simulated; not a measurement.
{"formula": "CeRh2Sn2", "space_group": "P4/nmm", "property": "magnetic ground state among collinear orders", "method": {"name": "r²SCAN", "program": "dft", "known_error": "On compounds of Ce, Yb and the actinides in our tests, it told rightly whether a magnet has a net moment or is an antiferromagnet in 29 of 41, and gave moments to 30 of 43 that have no magnetic order. Its competing phases and elements may have used any of our builds. Put on one zero, their energies agreed within 0.13 meV per atom in nine of ten, but about one magnetic run in fifty ended in another state."}, "notes": ["The moments are spins alone, and a site's is that within a sphere whose radius is about 0.4 of its atom's shortest bond.", "The values with spin–orbit coupling rest on a further run, with no atom moved and the spins started along c. All the others leave it out. A small change in Ce's spin doesn't show that the coupling matters little.", "r²SCAN leaves the 4f electron of trivalent Ce at the Fermi level, which can make an insulator a metal. A partly filled 4f shell has several states in r²SCAN, and a calculation can end in one that is up to 0.1 eV per atom above the lowest.", "r²SCAN can give a metal moments that are too large, or that the real one lacks, and can choose the wrong order.", "The moment on Ce is the spin alone, without the orbital moment, which opposes the spin and is usually larger."], "caution": "Some of these results are doubtful; see the notes after them.", "structure": {"origin_choice": 2, "cell": {"a": 4.493, "c": 10.657}, "sites": [["Ce", "2c", 0.25, 0.25, 0.2499], ["Rh", "2a", 0.75, 0.25, 0], ["Rh", "2c", 0.25, 0.25, 0.6314], ["Sn", "2b", 0.75, 0.25, 0.5], ["Sn", "2c", 0.25, 0.25, 0.8721]], "relaxed_in": "r²SCAN", "starting_structure": "a calculated one from the Materials Project"}, "values": {"magnetic_order": "antiferromagnetic", "kind_of_order_is_decided_in_this_method": false, "net_moment_μB_per_formula_unit": 0.0, "site_moments_μB": {"Ce": [1.01, -1.01]}, "with_spin_orbit": {"sizes_of_spin_moments_μB": {"Ce": 0.99}}, "without_it_on_the_same_k_points": {"sizes_of_spin_moments_μB": {"Ce": 1.01}}, "list_of_orders": [{"order": "parallel spins", "energy_meV_per_magnetic_atom": 0}, {"order": "spins opposed in none of the Ce–Ce pairs at 4.48 Å, all at 6.21 Å and none at 6.23 Å", "energy_meV_per_magnetic_atom": 0.5}, {"order": "the ground state's order (spins opposed in all of the Ce–Ce pairs at 4.48 Å, half at 6.21 Å and half at 6.23 Å)", "energy_meV_per_magnetic_atom": 1.3}, {"order": "spins opposed in none of the Ce–Ce pairs at 4.48 Å, none at 6.21 Å and all at 6.23 Å", "energy_meV_per_magnetic_atom": 1.6}]}, "ground_state": {"method": "r²SCAN", "program": "dft", "energy_above_hull_meV_per_atom": 0}, "notes_on_the_results": {"notes": ["By their coarse meshes of k-points, the list's energies can be several meV off.", "The magnetic order is undecided, since the lowest states are too close to rank with confidence. One of them has a net moment of 1.0 μB per formula unit, and the values are for another. Spins are opposed in all of the Ce–Ce pairs at 4.49 Å and in half at 6.20 Å. The spins form alternating (110) layers, 3.2 Å apart.", "This is the lowest state found from seven collinear starts. The list's distances and energies, per Ce, are from rougher runs with fewer k-points, on the structure relaxed from parallel spins. With the two compared states relaxed and with the full k-points, this state lies 1.2 meV per Ce below parallel spins. The list leaves out further states, from +1.9 up."]}}